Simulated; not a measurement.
{"subject": "Diffusion of In in place of Ru, with one Ru vacancy, along the coincidence interface of RuAl(110) with Ti-terminated TiN(111)", "series": ["Vacancies, alone or with a guest, diffusing along the coincidence interface of RuAl(110) with Ti-terminated TiN(111), in which the moving element changes", "Diffusion of In in place of Ru, with one Ru vacancy, along interfaces of RuAl (CsCl type), in which the liner or cap changes"], "method": "Plane-wave PAW r²SCAN, at a cutoff of 510 eV, with no spin–orbit coupling, zero-point energy, tunnelling or entropy. The periodic cell has 303 sites and one defect, 8.9 Å from its images. Its size is fixed, as are the atoms at its second interface, 12.9 Å away through the RuAl and 9.5 Å on the other side. The perfect crystal's cell has 128 sites, and meshes that are about as dense. A learned potential proposed the defect's forms and the hops between them, some of several atoms at once, from 4.5 Å into the RuAl, where heights are negative, to 1.0 Å beyond the interface. The guest wasn't tried on the sites of the TiN or inside that, where it may lie lower. An optimiser of ours then relaxed on r²SCAN's forces the forms that might be lowest, and the forms and saddles of the lowest routes, aiming at 0.03 eV/Å, on 3 k-points and with a Gaussian smearing of 0.25 eV. Those runs had no spin. It passed by those of the host's hops that the potential, corrected by the case's DFT results, put about 0.3 eV or more under their route's top. Hops in which atoms pass from site to site in a ring round the cell, or that take an antisite about half its width from the rest of the defect, were left out. Each relaxed hop was traced from end to end, in steps that move no atom by more than about 1 Å, so a short one may have no points but its ends and its top. No frequencies were calculated. Each energy is a single point on 17 k-points, with a search for lower electronic states, extrapolated from a smearing of 0.15 eV. There the program solves a few k-points and interpolates to the rest, and the search's trials take a coarser mesh. The other methods are such single points on r²SCAN's deciding structures, on 17 k-points, scaled to their own volume of RuAl: PBEsol (480 eV, lengths × 0.9975) and RPBE (480 eV, lengths × 1.0131). Lengths, charges and moments are r²SCAN's. A route is a chain of hops that carries In on without end, at least partly along the named direction, and its migration barrier is its highest point over that defect's lowest form. A guest and its vacancy or extra atom travel together, within about half the cell's width, so routes on which they part are left out. Of the host's atoms only Ru was sent from site to site, so forms and routes with antisites weren't sought, though any that turned up count. They could raise or lower the barrier. Each migration barrier counts from the lowest state in its own cell, so where the interface binds the mover it can have a higher one than the crystal and still carry more.", "known_errors": "In random cases without a gap, a second search, twice as hard and on another potential, changed the easiest direction's value by 0.03 eV on average (2% of the mean value), and by over 0.1 eV in 4 of 32, and the other direction's by 0.02 eV on average (1% of the mean value), and by over 0.1 eV in 3 of 32. In tests, mostly of metals' grain boundaries, a new search in a cell of about twice the area changed the easiest direction's value by 0.15 eV on average (8% of the mean value), and by over 0.1 eV in 7 of 12, and the other direction's by 0.13 eV on average (6% of the mean value), and by over 0.1 eV in 3 of 11. One ordered boundary or interface at 0 K isn't a real one, which is more disordered and has many routes. ", "lab_check": "This sort missed its lab check, of activation energies along wires' interfaces. Differences between liners or caps were off by 0.39 eV, or 128% of their measured size. Real liners and caps are often amorphous, and ours are crystals.", "clean_interface": {"method": "r²SCAN", "surface_cells_of_wire_and_partner": [13, 21], "angle_between_their_shortest_lattice_vectors_deg": 11.3, "wire_strain_percent": 0, "partner_principal_strains_percent": [1.7, -1.2], "wire_thickness_A": 12.9, "partner_thickness_A": 9.5, "wire_atoms_in_a_full_layer": 26, "wire_atoms_added_at_the_interface": 0, "wires_outer_layers": [{"atoms": 26, "spacing_from_the_partners_first_layer_A": 2.29}], "pairs_across_the_interface": {"Al-N": {"shortest_A": 3.57}, "Al-Ti": {"shortest_A": 2.63, "within_3.37_A": {"pairs_per_nm2": 20.8, "mean_A": 2.97}}, "Ru-N": {"shortest_A": 3.34}, "Ru-Ti": {"shortest_A": 2.37, "within_3.67_A": {"pairs_per_nm2": 28.1, "mean_A": 2.94}}}, "work_of_separation_J_m2": 4.7, "work_of_parting_one_layer_within_the_wire_J_m2": 4.18, "found_by": "learned potentials' searches over translations and the number of the wire's formula units, with the lowest forms relaxed in r²SCAN. The orientation and termination were chosen, and the interface was kept sharp."}, "in_the_perfect_crystal": [{"defect": "In in place of Ru, with one Ru vacancy", "searched": {"PET-MAD": {"starts": 20, "forms": 5, "paths": 8}, "r²SCAN": {"forms": 6, "paths": 4, "further_tops_looked_at": 1}}, "forms": [{"form": "A", "In": {"neighbours_A": {"Al": [2.77, 2.77, 2.77, 2.77, 2.77, 2.77, 2.77, 2.77], "Ru": [2.88, 2.88, 2.9, 2.9, 2.9, 2.9]}, "next_atom_beyond_those_A": 4.23, "Voronoi_volume_A3": 15.0, "from_the_nearest_Ru_site_A": 0.0, "Bader_charge_e": -0.23}, "emptiest_Ru_site_before_it_was_emptied": {"neighbours_A": {"Al": [2.58, 2.58, 2.58, 2.58, 2.58, 2.58, 2.58, 2.58], "Ru": [2.98, 2.98, 2.98, 2.98, 2.98, 2.98]}, "next_atom_beyond_those_A": 4.22, "Voronoi_volume_A3": 13.3}, "nearest_atom_to_that_site_now_A": 2.57, "In_to_that_A": 5.97, "over_the_lowest_form_eV": {"r²SCAN": 0.0}}, {"form": "B", "In": {"neighbours_A": {"Al": [2.75, 2.75, 2.75, 2.75, 2.8, 2.8, 2.8, 2.8], "Ru": [2.86, 2.88, 2.88, 2.88, 2.88]}, "next_atom_beyond_those_A": 4.19, "Voronoi_volume_A3": 15.5, "from_the_nearest_Ru_site_A": 0.06, "Bader_charge_e": -0.36}, "emptiest_Ru_site_before_it_was_emptied": {"neighbours_A": {"Al": [2.58, 2.58, 2.58, 2.58, 2.58, 2.58, 2.58, 2.58], "Ru": [2.98, 2.98, 2.98, 2.98, 2.98, 2.98]}, "next_atom_beyond_those_A": 4.22, "Voronoi_volume_A3": 13.3}, "nearest_atom_to_that_site_now_A": 2.61, "In_to_that_A": 3.04, "over_the_lowest_form_eV": {"r²SCAN": 0.04}}, {"form": "C", "In": {"neighbours_A": {"Al": [2.76, 2.76, 2.76, 2.78, 2.78, 2.78, 2.8, 2.85], "Ru": [2.88, 2.88, 2.89, 2.93, 2.93, 2.93]}, "next_atom_beyond_those_A": 4.22, "Voronoi_volume_A3": 15.2, "from_the_nearest_Ru_site_A": 0.04, "Bader_charge_e": -0.31}, "emptiest_Ru_site_before_it_was_emptied": {"neighbours_A": {"Al": [2.58, 2.58, 2.58, 2.58, 2.58, 2.58, 2.58, 2.58], "Ru": [2.98, 2.98, 2.98, 2.98, 2.98, 2.98]}, "next_atom_beyond_those_A": 4.22, "Voronoi_volume_A3": 13.3}, "nearest_atom_to_that_site_now_A": 2.28, "In_to_that_A": 5.13, "over_the_lowest_form_eV": {"r²SCAN": 0.11}}, {"form": "D", "In": {"neighbours_A": {"Al": [2.77, 2.77, 2.77, 2.77, 2.77, 2.77, 2.78, 2.78], "Ru": [2.89, 2.89, 2.91, 2.91, 2.91, 2.92]}, "next_atom_beyond_those_A": 4.22, "Voronoi_volume_A3": 15.0, "from_the_nearest_Ru_site_A": 0.0, "Bader_charge_e": -0.31}, "emptiest_Ru_site_before_it_was_emptied": {"neighbours_A": {"Al": [2.58, 2.58, 2.58, 2.58, 2.58, 2.58, 2.58, 2.58], "Ru": [2.98, 2.98, 2.98, 2.98, 2.98, 2.98]}, "next_atom_beyond_those_A": 4.22, "Voronoi_volume_A3": 13.3}, "nearest_atom_to_that_site_now_A": 2.52, "In_to_that_A": 4.21, "over_the_lowest_form_eV": {"r²SCAN": 0.18}}], "main_hops": [{"hop": 1, "between_forms": ["B", "B"], "atoms_that_move_A": [["In", 3.1]], "In_at_the_top": {"neighbours_A": {"Al": [2.54, 2.54, 2.54, 2.54]}, "next_atom_beyond_those_A": 3.26, "Voronoi_volume_A3": 19.4, "Bader_charge_e": -0.46, "moment_muB": 0.01}, "top_over_its_two_ends_eV": {"r²SCAN": [1.92, 1.92]}, "top_over_the_lowest_form_eV": {"r²SCAN": 1.96}}, {"hop": 2, "between_forms": ["one that isn't listed", "D"], "atoms_that_move_A": [["Ru", 2.94]], "Ru_at_the_top": {"neighbours_A": {"Al": [2.38, 2.38, 2.38, 2.38]}, "next_atom_beyond_those_A": 3.27, "Voronoi_volume_A3": 17.6, "Bader_charge_e": -1.58}, "top_over_the_lowest_form_eV": {"r²SCAN": 2.22}}, {"hop": 3, "between_forms": ["B", "D"], "atoms_that_move_A": [["Ru", 2.95]], "Ru_at_the_top": {"neighbours_A": {"Al": [2.38, 2.38, 2.39, 2.39]}, "next_atom_beyond_those_A": 3.26, "Voronoi_volume_A3": 17.9, "Bader_charge_e": -1.61}, "top_over_its_two_ends_eV": {"r²SCAN": [2.3, 2.16]}, "top_over_the_lowest_form_eV": {"r²SCAN": 2.34}}], "lowest_route_in_any_direction": {"hops_in_a_repeat": 9, "repeat_A": 2.98, "highest_hop": 3, "migration_barrier_eV": {"r²SCAN": 2.34, "PBEsol": 2.47, "RPBE": 2.2}}}], "at_the_interface": [{"defect": "In in place of Ru, with one Ru vacancy", "searched": {"PET-MAD": {"starts": 292, "forms": 283, "paths": 892}, "r²SCAN": {"forms": 43, "paths": 26, "further_tops_looked_at": 8}}, "forms": [{"form": "A", "In": {"height_A": -1.13, "neighbours_A": {"Ru": [2.7, 2.85, 2.86, 3.14], "Al": [2.73, 2.78, 2.78, 2.81, 2.92, 2.93], "Ti": [2.81, 2.89, 3.03], "N": [3.45]}, "next_atom_beyond_those_A": 4.04, "Voronoi_volume_A3": 16.1, "from_the_nearest_Ru_site_A": 0.14}, "emptiest_Ru_site_before_it_was_emptied": {"height_A": -1.14, "neighbours_A": {"Ti": [2.37], "Al": [2.5, 2.54, 2.6, 2.6, 2.67, 2.73], "Ru": [2.85, 2.99, 3.03]}, "next_atom_beyond_those_A": 3.13, "Voronoi_volume_A3": 14.3}, "nearest_atom_to_that_site_now_A": 2.2, "In_to_that_A": 4.35, "over_the_lowest_form_eV": {"r²SCAN": 0.0}}, {"form": "B", "In": {"height_A": -1.1, "neighbours_A": {"Al": [2.73, 2.78, 2.8, 2.81, 2.83, 2.88], "Ru": [2.79, 2.83, 2.9, 3.12], "Ti": [2.79, 2.94, 2.97]}, "next_atom_beyond_those_A": 3.78, "Voronoi_volume_A3": 16.0, "from_the_nearest_Ru_site_A": 0.15, "Bader_charge_e": -0.59}, "emptiest_Ru_site_before_it_was_emptied": {"height_A": -3.42, "neighbours_A": {"Al": [2.44, 2.48, 2.54, 2.57, 2.58, 2.59, 2.6, 2.6], "Ru": [2.89, 2.94, 2.97, 2.98, 3.09, 3.16]}, "next_atom_beyond_those_A": 4.13, "Voronoi_volume_A3": 12.9}, "nearest_atom_to_that_site_now_A": 2.31, "In_to_that_A": 4.22, "over_the_lowest_form_eV": {"r²SCAN": 0.01}}, {"form": "C", "In": {"height_A": -1.03, "neighbours_A": {"Al": [2.72, 2.76, 2.77, 2.84, 2.84, 2.91], "Ru": [2.77, 2.86, 2.93], "Ti": [2.78, 2.84, 2.99]}, "next_atom_beyond_those_A": 3.4, "Voronoi_volume_A3": 16.3, "from_the_nearest_Ru_site_A": 0.07, "Bader_charge_e": -0.65}, "emptiest_Ru_site_before_it_was_emptied": {"height_A": -3.27, "neighbours_A": {"Al": [2.49, 2.57, 2.57, 2.58, 2.58, 2.59, 2.59, 2.6], "Ru": [2.92, 2.96, 3.0, 3.01, 3.03, 3.16]}, "next_atom_beyond_those_A": 4.17, "Voronoi_volume_A3": 13.2}, "nearest_atom_to_that_site_now_A": 2.49, "In_to_that_A": 3.1, "over_the_lowest_form_eV": {"r²SCAN": 0.4}}, {"form": "D", "In": {"height_A": -3.29, "neighbours_A": {"Al": [2.72, 2.75, 2.76, 2.77, 2.77, 2.8, 2.8, 2.84], "Ru": [2.8, 2.84, 2.93, 2.94, 2.94, 3.09]}, "next_atom_beyond_those_A": 4.13, "Voronoi_volume_A3": 15.2, "from_the_nearest_Ru_site_A": 0.04, "Bader_charge_e": -0.28}, "emptiest_Ru_site_before_it_was_emptied": {"height_A": -3.33, "neighbours_A": {"Al": [2.47, 2.52, 2.57, 2.57, 2.58, 2.6, 2.6, 2.61], "Ru": [2.92, 2.95, 2.98, 2.99, 3.1, 3.17]}, "next_atom_beyond_those_A": 4.15, "Voronoi_volume_A3": 13.2}, "nearest_atom_to_that_site_now_A": 2.28, "In_to_that_A": 4.24, "over_the_lowest_form_eV": {"r²SCAN": 0.65}}, {"form": "E", "In": {"height_A": -3.35, "neighbours_A": {"Al": [2.74, 2.74, 2.75, 2.75, 2.75, 2.77, 2.79, 2.89], "Ru": [2.8, 2.84, 2.86, 2.89, 2.92]}, "next_atom_beyond_those_A": 4.13, "Voronoi_volume_A3": 15.3, "from_the_nearest_Ru_site_A": 0.09, "Bader_charge_e": -0.35}, "emptiest_Ru_site_before_it_was_emptied": {"height_A": -0.98, "neighbours_A": {"Al": [2.54, 2.56, 2.61, 2.67, 2.69, 2.69], "Ti": [2.62, 2.65, 3.02], "Ru": [2.94, 3.03, 3.04, 3.16]}, "next_atom_beyond_those_A": 3.37, "Voronoi_volume_A3": 14.2}, "nearest_atom_to_that_site_now_A": 2.48, "In_to_that_A": 3.25, "over_the_lowest_form_eV": {"r²SCAN": 0.8}}, {"form": "F", "In": {"height_A": -3.3, "neighbours_A": {"Al": [2.71, 2.75, 2.76, 2.77, 2.77, 2.78, 2.78, 2.82], "Ru": [2.81, 2.85, 2.92, 2.92, 2.93, 3.2]}, "next_atom_beyond_those_A": 4.15, "Voronoi_volume_A3": 15.1, "from_the_nearest_Ru_site_A": 0.04, "Bader_charge_e": -0.31}, "emptiest_Ru_site_before_it_was_emptied": {"height_A": -1.0, "neighbours_A": {"Al": [2.53, 2.58, 2.66, 2.67, 2.7, 2.74], "Ti": [2.61, 2.72, 2.93], "Ru": [2.85, 2.94, 3.1, 3.18]}, "next_atom_beyond_those_A": 3.34, "Voronoi_volume_A3": 14.3}, "nearest_atom_to_that_site_now_A": 2.31, "In_to_that_A": 4.31, "over_the_lowest_form_eV": {"r²SCAN": 1.15}}], "main_hops": [{"hop": 1, "between_forms": ["C", "E"], "atoms_that_move_A": [["In", 3.19]], "In_at_the_top": {"height_A": -2.19, "neighbours_A": {"Al": [2.48, 2.53, 2.54, 2.6]}, "next_atom_beyond_those_A": 3.04, "Voronoi_volume_A3": 19.6, "Bader_charge_e": -0.5}, "top_over_its_two_ends_eV": {"r²SCAN": [2.43, 2.03]}, "top_over_the_lowest_form_eV": {"r²SCAN": 2.83}}, {"hop": 2, "between_forms": ["one that isn't listed", "one that isn't listed"], "atoms_that_move_A": [["Ru", 2.93]], "Ru_at_the_top": {"height_A": -2.32, "neighbours_A": {"Al": [2.38, 2.39, 2.46, 2.47]}, "next_atom_beyond_those_A": 3.05, "Voronoi_volume_A3": 18.1}, "top_over_the_lowest_form_eV": {"r²SCAN": 3.45}}, {"hop": 3, "between_forms": ["one that isn't listed", "one that isn't listed"], "atoms_that_move_A": [["Ru", 3.0]], "Ru_at_the_top": {"height_A": -3.21, "neighbours_A": {"Al": [2.34, 2.37, 2.37, 2.4]}, "next_atom_beyond_those_A": 3.15, "Voronoi_volume_A3": 17.9, "Bader_charge_e": -1.77}, "top_over_the_lowest_form_eV": {"r²SCAN": 3.48}}, {"hop": 4, "between_forms": ["one that isn't listed", "one that isn't listed"], "atoms_that_move_A": [["Ru", 3.02]], "Ru_at_the_top": {"height_A": -3.22, "neighbours_A": {"Al": [2.33, 2.36, 2.37, 2.4]}, "next_atom_beyond_those_A": 3.11, "Voronoi_volume_A3": 17.8, "Bader_charge_e": -1.76}, "top_over_the_lowest_form_eV": {"r²SCAN": 3.49}}, {"hop": 5, "between_forms": ["D", "F"], "atoms_that_move_A": [["Ru", 3.06]], "Ru_at_the_top": {"height_A": -2.18, "neighbours_A": {"Al": [2.37, 2.38, 2.39, 2.43]}, "next_atom_beyond_those_A": 3.11, "Voronoi_volume_A3": 18.0, "Bader_charge_e": -1.62}, "top_over_its_two_ends_eV": {"r²SCAN": [2.86, 2.37]}, "top_over_the_lowest_form_eV": {"r²SCAN": 3.52}}], "lowest_route_along_[001]": {"hops_in_a_repeat": 48, "repeat_A": {"[001]": 20.88, "[1-10]": 4.22}, "highest_hop": 5, "migration_barrier_eV": {"r²SCAN": 3.52, "PBEsol": 3.65, "RPBE": 3.32}}, "lowest_route_along_[1-10]": {"hops_in_a_repeat": 48, "repeat_A": {"[001]": 20.88, "[1-10]": 4.22}, "highest_hop": 5, "migration_barrier_eV": {"r²SCAN": 3.52, "PBEsol": 3.65, "RPBE": 3.32}}}], "result": {"in the perfect crystal": {"migration_barrier_eV": {"r²SCAN": 2.34, "PBEsol": 2.47, "RPBE": 2.2}}, "along [001]": {"migration_barrier_eV": {"r²SCAN": 3.52, "PBEsol": 3.65, "RPBE": 3.32}}, "along [1-10]": {"migration_barrier_eV": {"r²SCAN": 3.52, "PBEsol": 3.65, "RPBE": 3.32}}, "segregation_energy_eV_negative_if_bound": {"r²SCAN": -0.29, "PBEsol": -0.59, "RPBE": -0.42}, "easiest_top_over_the_lowest_state_in_the_perfect_crystal_eV": {"r²SCAN": 3.23, "PBEsol": 3.06, "RPBE": 2.89}, "easiest_direction_less_the_perfect_crystal_eV": {"r²SCAN": 1.17, "PBEsol": 1.18, "RPBE": 1.12}, "agreement": "The methods agree on the sign. In r²SCAN, PBEsol and RPBE the migration barrier is higher along the interface. They span 0.06 eV, or 5% of the largest.", "with_the_segregation_energy_counted": {"about": "That difference plus the segregation energy is the change in the activation energy of the flux that this defect carries, while it's dilute and in equilibrium with the perfect crystal. A strongly bound one soon fills its sites, and then gains less. Another defect may carry more.", "easiest_direction_less_the_perfect_crystal_eV": {"r²SCAN": 0.88, "PBEsol": 0.59, "RPBE": 0.7}, "agreement": "The methods agree on the sign. In r²SCAN, PBEsol and RPBE that flux has a higher activation energy along the interface. They span 0.29 eV, or 33% of the largest."}, "log10_rates": {"about": "The common logarithm of (kT/h) exp(−E/kT), per second, with that migration barrier as E. The prefactor is assumed, and entropies and correlation are left out, so it may be off by a few powers of ten. It's for a defect that is already there.", "at_100_C": {"easiest direction": {"r²SCAN": -34.7, "PBEsol": -36.4, "RPBE": -31.9, "spread": 4.5}, "perfect crystal": {"r²SCAN": -18.7, "PBEsol": -20.5, "RPBE": -16.8, "spread": 3.7}}, "at_400_C": {"easiest direction": {"r²SCAN": -13.2, "PBEsol": -14.2, "RPBE": -11.7, "spread": 2.5}, "perfect crystal": {"r²SCAN": -4.4, "PBEsol": -5.3, "RPBE": -3.3, "spread": 2.0}}}}, "structures": {"of": "In in place of Ru, with one Ru vacancy, at the interface, relaxed in r²SCAN", "cell_A": [[-2.9827, 8.4365, 0.0], [-17.8964, -4.2182, 0.0], [0.049, 0.2962, 22.4024]], "interface_at_z_A": 11.2, "symbols": "Al Al Al Al Al Al Al Al Al Al Al Al Al N N N N N N N N N N N N N N N N N N N N N Ti Ti Ti Ti Ti Ti Ti Ti Ti Ti Ti Ti Ti Ti Ti Ti Ti Ti Ti Ti Ti Ru Ru Ru Ru Ru Ru Ru Ru Ru Ru Ru Ru Ru Al Al Al Al Al Al Al Al Al Al Al Al Al Al Al Al Al Al Al Al Al Al Al Al Al Al Al Al Al Al Al Al Al Al Al Al Al Al Al Al Al Al Al Al Al Al Al Al Al Al Al Al Al Al Al Al Al Al Al Al Al Al Al Al Al Ti Ti Ti Ti Ti Ti Ti Ti Ti Ti Ti Ti Ti Ti Ti Ti Ti Ti Ti Ti Ti N N N N N N N N N N N N N N N N N N N N N Ti Ti Ti Ti Ti Ti Ti Ti Ti Ti Ti Ti Ti Ti Ti Ti Ti Ti Ti Ti Ti N N N N N N N N N N N N N N N N N N N N N Ti Ti Ti Ti Ti Ti Ti Ti Ti Ti Ti Ti Ti Ti Ti Ti Ti Ti Ti Ti Ti Ru Ru Ru Ru Ru Ru Ru Ru Ru Ru Ru Ru Ru Ru Ru Ru Ru Ru Ru Ru Ru Ru Ru Ru Ru Ru Ru Ru Ru Ru Ru Ru Ru Ru Ru Ru Ru Ru Ru Ru Ru Ru Ru Ru Ru Ru Ru Ru Ru Ru Ru Ru Ru Ru Ru Ru Ru Ru Ru Ru Ru Ru Ru In", "lowest_form_A": [[4.03, -1.59, 21.94], [6.95, -5.81, 21.9], [7.13, -1.67, 21.92], [10.02, -5.96, 21.93], [10.15, -1.69, 21.92], [10.09, 2.45, 22.09], [13.08, -1.67, 21.99], [12.99, 2.6, 22.22], [15.88, -1.57, 22.02], [15.89, 2.76, 22.1], [18.79, -1.5, 21.97], [0.96, -1.46, 21.97], [3.88, -5.7, 21.92], [9.23, -0.11, 18.36], [12.22, -0.7, 18.42], [15.25, -1.31, 18.45], [4.32, -1.76, 18.39], [7.28, -2.34, 18.38], [10.26, -2.91, 18.4], [13.26, -3.51, 18.44], [16.29, -4.15, 18.46], [17.26, 0.86, 18.39], [2.36, -3.97, 18.36], [5.34, -4.56, 18.34], [8.31, -5.13, 18.35], [11.27, -5.74, 18.42], [11.25, 2.1, 18.47], [14.26, 1.48, 18.45], [18.28, -1.94, 18.45], [3.39, -6.77, 18.4], [6.34, -7.37, 18.36], [6.27, 0.48, 18.34], [16.31, 3.66, 18.43], [1.38, -1.17, 18.41], [7.88, 1.0, 19.54], [10.84, 0.4, 19.61], [13.87, -0.18, 19.61], [3.0, -0.6, 19.55], [5.92, -1.18, 19.51], [8.88, -1.78, 19.5], [11.91, -2.39, 19.59], [14.98, -3.02, 19.61], [15.96, 1.95, 19.55], [18.94, 1.32, 19.56], [4.02, -3.47, 19.6], [6.99, -4.0, 19.59], [9.95, -4.54, 19.56], [12.9, -5.14, 19.56], [12.93, 2.61, 19.59], [16.93, -0.79, 19.58], [20.0, -1.41, 19.52], [5.09, -6.22, 19.53], [7.98, -6.8, 19.52], [18.03, -3.61, 19.62], [17.98, 4.23, 19.57], [2.46, -3.58, 21.7], [2.43, 0.59, 21.65], [5.5, -3.69, 21.69], [5.54, 0.42, 21.64], [8.54, -3.8, 21.67], [8.69, 0.41, 21.73], [11.52, -3.85, 21.67], [11.71, 0.44, 21.82], [14.39, -3.86, 21.79], [14.58, 0.6, 21.77], [17.24, -3.67, 21.85], [17.43, 0.62, 21.72], [20.23, -3.58, 21.75], [3.95, 0.22, 1.49], [6.96, -4.02, 1.49], [6.98, 0.17, 1.5], [9.96, -4.06, 1.51], [9.98, 0.16, 1.6], [12.91, -4.04, 1.6], [12.96, 0.19, 1.67], [15.85, -3.99, 1.68], [15.9, 0.24, 1.63], [18.82, -3.94, 1.62], [18.83, 0.27, 1.54], [3.91, -8.16, 1.53], [3.93, -3.96, 1.51], [6.94, -6.11, 3.65], [6.96, -1.9, 3.63], [9.92, -6.12, 3.69], [9.93, -1.9, 3.71], [9.9, 2.32, 3.78], [12.9, -1.9, 3.76], [12.9, 2.33, 3.84], [15.88, -1.88, 3.78], [15.88, 2.34, 3.78], [18.84, -1.87, 3.73], [0.96, -1.86, 3.7], [3.94, -6.09, 3.68], [3.94, -1.88, 3.63], [6.94, -3.99, 5.65], [6.91, 0.25, 5.77], [9.91, -3.97, 5.74], [9.88, 0.24, 5.82], [12.87, -3.98, 5.84], [12.88, 0.24, 5.87], [15.87, -3.99, 5.87], [15.87, 0.21, 5.85], [18.87, -4.0, 5.84], [18.87, 0.21, 5.81], [0.95, 0.22, 5.75], [3.9, -4.0, 5.69], [3.96, 0.23, 5.71], [6.85, -1.82, 7.84], [9.87, -6.05, 7.92], [9.83, -1.81, 7.92], [9.85, 2.39, 8.01], [12.84, -1.84, 8.01], [12.87, 2.35, 8.02], [15.86, -1.9, 8.01], [15.91, 2.3, 7.99], [18.9, -1.93, 7.96], [0.91, -1.94, 7.8], [3.96, -6.16, 7.84], [4.02, -1.89, 7.71], [6.91, -6.08, 7.88], [6.76, 0.33, 9.95], [9.76, -3.8, 9.84], [9.73, 0.31, 10.01], [12.84, -3.86, 9.99], [12.77, 0.28, 10.0], [15.89, -4.05, 10.01], [15.87, 0.2, 9.98], [19.02, -4.12, 10.0], [18.77, -0.04, 9.99], [1.08, 0.32, 9.92], [4.26, -4.41, 9.85], [3.93, 0.46, 9.96], [6.87, -3.96, 9.69], [12.94, 2.61, 12.33], [15.91, 2.09, 12.32], [18.86, 1.48, 12.44], [8.03, 0.99, 12.33], [11.04, 0.4, 12.42], [14.01, -0.2, 12.4], [16.92, -0.79, 12.37], [19.87, -1.39, 12.38], [3.02, -0.58, 12.39], [6.07, -1.21, 12.3], [9.09, -1.78, 12.3], [12.05, -2.38, 12.38], [14.94, -3.02, 12.4], [17.83, -3.6, 12.38], [17.86, 4.26, 12.39], [4.01, -3.37, 12.36], [7.06, -3.97, 12.33], [10.05, -4.67, 12.36], [12.97, -5.28, 12.36], [4.97, -6.25, 12.22], [8.0, -6.82, 12.33], [12.65, 0.96, 13.54], [15.6, 0.38, 13.53], [18.54, -0.23, 13.53], [7.71, -0.68, 13.51], [10.7, -1.27, 13.56], [13.66, -1.86, 13.58], [16.58, -2.45, 13.56], [19.53, -3.06, 13.52], [2.68, -2.26, 13.51], [5.68, -2.88, 13.46], [8.7, -3.48, 13.45], [11.66, -4.08, 13.51], [14.61, -4.68, 13.56], [14.59, 3.17, 13.57], [17.57, 2.58, 13.56], [3.67, -5.08, 13.46], [6.65, -5.68, 13.41], [9.67, -6.31, 13.48], [9.67, 1.53, 13.52], [1.67, 0.56, 13.46], [4.69, -0.09, 13.48], [11.31, 2.08, 14.73], [14.27, 1.49, 14.72], [17.24, 0.9, 14.74], [6.33, 0.47, 14.69], [9.32, -0.13, 14.73], [12.32, -0.72, 14.77], [15.28, -1.33, 14.76], [18.25, -1.92, 14.73], [1.37, -1.11, 14.71], [4.35, -1.75, 14.68], [7.35, -2.36, 14.66], [10.32, -2.94, 14.69], [13.27, -3.54, 14.74], [16.24, -4.14, 14.77], [16.26, 3.71, 14.75], [2.34, -3.92, 14.71], [5.34, -4.57, 14.64], [8.32, -5.15, 14.67], [11.32, -5.76, 14.7], [3.35, -6.76, 14.68], [6.31, -7.35, 14.65], [10.96, 0.42, 15.98], [13.94, -0.18, 16.0], [16.92, -0.79, 15.99], [5.99, -1.21, 15.92], [8.97, -1.8, 15.94], [11.96, -2.4, 15.98], [14.94, -3.0, 16.01], [17.92, -3.6, 15.99], [18.92, 1.41, 15.96], [4.01, -3.42, 15.92], [6.99, -4.02, 15.91], [9.97, -4.61, 15.94], [12.95, -5.21, 15.98], [12.95, 2.63, 16.01], [15.93, 2.03, 15.99], [19.92, -1.4, 15.95], [5.01, -6.23, 15.92], [7.98, -6.83, 15.91], [7.98, 1.01, 15.94], [17.93, 4.23, 15.96], [3.02, -0.6, 15.93], [9.61, 1.56, 17.23], [12.59, 0.98, 17.26], [15.58, 0.35, 17.24], [4.65, -0.06, 17.16], [7.62, -0.66, 17.15], [10.61, -1.26, 17.19], [13.61, -1.86, 17.24], [16.61, -2.46, 17.27], [17.61, 2.54, 17.22], [2.69, -2.3, 17.2], [5.66, -2.88, 17.18], [8.62, -3.46, 17.18], [11.6, -4.05, 17.22], [14.6, -4.67, 17.24], [14.62, 3.16, 17.25], [18.57, -0.28, 17.21], [3.68, -5.1, 17.16], [6.67, -5.68, 17.15], [9.64, -6.28, 17.17], [19.59, -3.08, 17.23], [1.69, 0.54, 17.19], [2.44, -1.85, 1.55], [5.42, -6.09, 1.53], [5.47, -1.9, 1.53], [8.45, -6.15, 1.53], [8.49, -1.94, 1.55], [11.44, -6.17, 1.6], [11.46, -1.93, 1.6], [11.43, 2.28, 1.74], [14.4, -1.9, 1.65], [14.4, 2.35, 1.73], [17.36, -1.86, 1.63], [17.36, 2.39, 1.63], [2.42, -6.05, 1.58], [2.45, 0.24, 3.62], [5.44, -4.0, 3.61], [5.46, 0.22, 3.61], [8.45, -4.01, 3.61], [8.43, 0.21, 3.67], [11.42, -4.01, 3.68], [11.42, 0.21, 3.74], [14.38, -4.0, 3.75], [14.4, 0.22, 3.76], [17.36, -3.98, 3.75], [17.37, 0.24, 3.71], [20.34, -3.97, 3.68], [2.43, -3.98, 3.64], [5.44, -6.11, 5.78], [5.46, -1.86, 5.69], [8.42, -6.09, 5.78], [8.4, -1.86, 5.78], [11.38, -6.08, 5.85], [11.39, -1.86, 5.85], [11.38, 2.35, 5.9], [14.37, -1.88, 5.89], [14.39, 2.33, 5.9], [17.37, -1.89, 5.88], [17.35, 2.32, 5.81], [2.44, -6.11, 5.81], [2.45, -1.89, 5.76], [5.42, -3.99, 7.72], [5.37, 0.27, 7.91], [8.38, -3.93, 7.78], [8.35, 0.28, 7.93], [11.35, -3.92, 7.92], [11.34, 0.27, 7.97], [14.35, -3.97, 7.98], [14.36, 0.23, 7.98], [17.39, -4.03, 7.98], [17.38, 0.18, 7.95], [20.4, -4.04, 7.93], [2.5, -4.0, 7.97], [2.47, 0.16, 7.87], [5.2, -1.99, 10.12], [8.4, -5.91, 10.14], [8.11, -1.79, 10.12], [11.31, -5.95, 10.25], [11.18, -1.79, 10.2], [11.34, 2.4, 10.25], [14.34, -1.8, 10.28], [14.43, 2.3, 10.22], [17.38, -2.05, 10.26], [17.53, 2.21, 10.21], [2.58, -6.17, 10.14], [2.5, -2.08, 10.07]], "top_of_the_easiest_route_A": [[4.03, -1.59, 21.94], [6.95, -5.81, 21.9], [7.13, -1.67, 21.92], [10.02, -5.96, 21.93], [10.15, -1.69, 21.92], [10.09, 2.45, 22.09], [13.08, -1.67, 21.99], [12.99, 2.6, 22.22], [15.88, -1.57, 22.02], [15.89, 2.76, 22.1], [18.79, -1.5, 21.97], [0.96, -1.46, 21.97], [3.88, -5.7, 21.92], [9.23, -0.11, 18.36], [12.22, -0.7, 18.42], [15.25, -1.31, 18.45], [4.32, -1.76, 18.39], [7.28, -2.34, 18.38], [10.26, -2.91, 18.4], [13.26, -3.51, 18.44], [16.29, -4.15, 18.46], [17.26, 0.86, 18.39], [2.36, -3.97, 18.36], [5.34, -4.56, 18.34], [8.31, -5.13, 18.35], [11.27, -5.74, 18.42], [11.25, 2.1, 18.47], [14.26, 1.48, 18.45], [18.28, -1.94, 18.45], [3.39, -6.77, 18.4], [6.34, -7.37, 18.36], [6.27, 0.48, 18.34], [16.31, 3.66, 18.43], [1.38, -1.17, 18.41], [7.88, 1.0, 19.54], [10.84, 0.4, 19.61], [13.87, -0.18, 19.61], [3.0, -0.6, 19.55], [5.92, -1.18, 19.51], [8.88, -1.78, 19.5], [11.91, -2.39, 19.59], [14.98, -3.02, 19.61], [15.96, 1.95, 19.55], [18.94, 1.32, 19.56], [4.02, -3.47, 19.6], [6.99, -4.0, 19.59], [9.95, -4.54, 19.56], [12.9, -5.14, 19.56], [12.93, 2.61, 19.59], [16.93, -0.79, 19.58], [20.0, -1.41, 19.52], [5.09, -6.22, 19.53], [7.98, -6.8, 19.52], [18.03, -3.61, 19.62], [17.98, 4.23, 19.57], [2.46, -3.58, 21.7], [2.43, 0.59, 21.65], [5.5, -3.69, 21.69], [5.54, 0.42, 21.64], [8.54, -3.8, 21.67], [8.69, 0.41, 21.73], [11.52, -3.85, 21.67], [11.71, 0.44, 21.82], [14.39, -3.86, 21.79], [14.58, 0.6, 21.77], [17.24, -3.67, 21.85], [17.43, 0.62, 21.72], [20.23, -3.58, 21.75], [3.98, 0.21, 1.46], [6.97, -4.04, 1.49], [7.0, 0.16, 1.5], [9.97, -4.07, 1.51], [10.0, 0.14, 1.59], [12.92, -4.05, 1.6], [12.98, 0.19, 1.66], [15.84, -4.0, 1.65], [15.92, 0.24, 1.63], [18.84, -3.94, 1.62], [18.86, 0.26, 1.57], [3.92, -8.17, 1.53], [3.94, -3.98, 1.52], [6.96, -6.13, 3.65], [6.99, -1.92, 3.63], [9.95, -6.14, 3.68], [9.96, -1.92, 3.7], [9.94, 2.3, 3.77], [12.93, -1.91, 3.76], [12.91, 2.31, 3.82], [15.9, -1.88, 3.79], [15.9, 2.34, 3.78], [18.86, -1.88, 3.74], [1.0, -1.89, 3.71], [3.98, -6.11, 3.67], [3.98, -1.92, 3.64], [6.95, -4.03, 5.7], [6.96, 0.21, 5.74], [9.96, -4.01, 5.73], [9.93, 0.21, 5.8], [12.92, -4.0, 5.82], [12.91, 0.2, 5.85], [15.92, -4.0, 5.87], [15.91, 0.2, 5.86], [18.77, -4.01, 5.68], [18.88, 0.22, 5.81], [1.11, 0.19, 5.62], [4.0, -4.02, 5.73], [3.99, 0.21, 5.71], [6.93, -1.87, 7.83], [9.96, -6.08, 7.89], [9.88, -1.86, 7.9], [9.92, 2.35, 8.0], [12.88, -1.89, 8.0], [12.92, 2.32, 8.01], [15.93, -1.93, 8.02], [15.81, 2.17, 7.99], [18.87, -1.74, 8.0], [1.0, -2.0, 7.8], [4.1, -6.0, 7.91], [4.11, -1.81, 7.76], [7.0, -6.12, 7.81], [6.88, 0.23, 9.91], [9.86, -3.89, 9.8], [9.77, 0.25, 9.99], [12.89, -3.9, 9.97], [12.79, 0.22, 9.99], [15.94, -4.09, 10.01], [15.86, 0.14, 10.01], [18.99, -4.23, 10.18], [18.72, -0.11, 10.17], [1.29, -0.11, 10.1], [4.36, -4.46, 10.1], [4.16, 0.05, 9.9], [7.01, -4.08, 9.71], [12.92, 2.6, 12.35], [15.89, 2.08, 12.34], [18.84, 1.51, 12.36], [8.0, 1.01, 12.32], [11.03, 0.4, 12.41], [14.0, -0.2, 12.41], [16.92, -0.8, 12.4], [19.86, -1.39, 12.35], [3.0, -0.54, 12.37], [6.03, -1.19, 12.29], [9.07, -1.78, 12.3], [12.04, -2.38, 12.37], [14.93, -3.03, 12.4], [17.81, -3.6, 12.43], [17.83, 4.26, 12.42], [3.98, -3.31, 12.39], [6.97, -3.99, 12.33], [10.0, -4.67, 12.36], [12.95, -5.29, 12.36], [4.89, -6.21, 12.31], [7.92, -6.79, 12.3], [12.64, 0.95, 13.54], [15.59, 0.38, 13.54], [18.54, -0.21, 13.53], [7.69, -0.68, 13.49], [10.68, -1.27, 13.55], [13.65, -1.86, 13.58], [16.56, -2.45, 13.58], [19.51, -3.04, 13.53], [2.65, -2.22, 13.46], [5.66, -2.85, 13.48], [8.66, -3.47, 13.44], [11.64, -4.08, 13.49], [14.59, -4.69, 13.57], [14.58, 3.16, 13.58], [17.56, 2.59, 13.56], [3.62, -5.03, 13.5], [6.61, -5.66, 13.46], [9.64, -6.3, 13.48], [9.65, 1.53, 13.51], [1.64, 0.57, 13.49], [4.66, -0.05, 13.46], [11.3, 2.07, 14.73], [14.26, 1.48, 14.73], [17.23, 0.91, 14.73], [6.3, 0.48, 14.67], [9.31, -0.12, 14.72], [12.3, -0.72, 14.77], [15.26, -1.32, 14.77], [18.24, -1.92, 14.74], [1.36, -1.11, 14.7], [4.32, -1.72, 14.67], [7.33, -2.35, 14.66], [10.31, -2.94, 14.69], [13.26, -3.54, 14.74], [16.23, -4.14, 14.78], [16.25, 3.72, 14.76], [2.31, -3.9, 14.7], [5.3, -4.53, 14.68], [8.3, -5.14, 14.68], [11.3, -5.76, 14.7], [3.32, -6.73, 14.69], [6.3, -7.34, 14.66], [10.95, 0.42, 15.98], [13.93, -0.18, 16.0], [16.91, -0.79, 15.99], [5.98, -1.2, 15.91], [8.96, -1.8, 15.93], [11.95, -2.4, 15.98], [14.93, -3.0, 16.01], [17.91, -3.59, 16.0], [18.91, 1.42, 15.96], [4.0, -3.4, 15.93], [6.98, -4.01, 15.91], [9.96, -4.61, 15.93], [12.94, -5.21, 15.98], [12.94, 2.63, 16.01], [15.92, 2.03, 15.99], [19.9, -1.39, 15.96], [4.99, -6.22, 15.93], [7.97, -6.82, 15.91], [7.97, 1.02, 15.93], [17.92, 4.24, 15.96], [3.0, -0.59, 15.93], [9.61, 1.56, 17.22], [12.58, 0.97, 17.26], [15.57, 0.35, 17.24], [4.65, -0.06, 17.16], [7.61, -0.66, 17.15], [10.6, -1.26, 17.19], [13.61, -1.86, 17.24], [16.61, -2.46, 17.28], [17.61, 2.54, 17.21], [2.68, -2.3, 17.2], [5.66, -2.87, 17.19], [8.62, -3.46, 17.18], [11.6, -4.05, 17.21], [14.59, -4.67, 17.24], [14.62, 3.16, 17.25], [18.57, -0.28, 17.21], [3.67, -5.09, 17.17], [6.67, -5.68, 17.15], [9.64, -6.28, 17.17], [19.59, -3.08, 17.24], [1.68, 0.54, 17.2], [2.46, -1.87, 1.56], [5.44, -6.11, 1.53], [5.49, -1.92, 1.53], [8.46, -6.16, 1.52], [8.5, -1.95, 1.54], [11.45, -6.18, 1.6], [11.47, -1.95, 1.6], [11.44, 2.27, 1.73], [14.42, -1.9, 1.64], [14.41, 2.35, 1.73], [17.37, -1.86, 1.63], [17.37, 2.38, 1.64], [2.44, -6.06, 1.58], [2.52, 0.2, 3.58], [5.48, -4.02, 3.61], [5.48, 0.19, 3.6], [8.47, -4.04, 3.62], [8.46, 0.18, 3.65], [11.44, -4.03, 3.67], [11.44, 0.18, 3.73], [14.4, -4.02, 3.74], [14.42, 0.21, 3.75], [17.34, -3.99, 3.69], [17.39, 0.24, 3.72], [20.37, -3.98, 3.7], [2.47, -4.02, 3.7], [5.46, -6.13, 5.78], [5.49, -1.91, 5.72], [8.47, -6.12, 5.76], [8.45, -1.9, 5.76], [11.44, -6.11, 5.82], [11.43, -1.89, 5.84], [11.42, 2.32, 5.89], [14.41, -1.9, 5.89], [14.4, 2.31, 5.89], [17.42, -1.89, 5.9], [17.37, 2.37, 5.87], [2.5, -6.16, 5.89], [2.51, -1.92, 5.81], [5.44, -4.0, 7.86], [5.47, 0.25, 7.86], [8.44, -3.98, 7.78], [8.42, 0.23, 7.9], [11.42, -3.97, 7.9], [11.39, 0.23, 7.96], [14.42, -4.0, 7.98], [14.38, 0.16, 7.98], [17.53, -4.04, 8.01], [17.42, 0.23, 8.02], [2.42, 0.13, 7.89], [5.28, -2.11, 10.11], [8.57, -6.03, 10.12], [8.17, -1.89, 10.11], [11.42, -6.01, 10.24], [11.22, -1.84, 10.18], [11.4, 2.36, 10.24], [14.38, -1.86, 10.27], [14.44, 2.24, 10.22], [17.45, -2.11, 10.27], [17.53, 2.14, 10.16], [2.68, -6.37, 10.14], [2.6, -3.24, 9.02], [5.77, -6.4, 10.08], [20.4, -3.99, 7.89]]}, "run_times": ["search for forms and paths on the learned potential PET-MAD (302 atoms): 18,874 s on 16 vCPUs (AMD EPYC 9755).", "r²SCAN relaxations of forms, paths and saddles in the DFT code, 26 runs (302 atoms): 17 to 243 s each on one H100.", "force constants on the learned potential PET-MAD, from which DFT's optimiser starts, 23 runs (302 atoms): 130 to 812 s each on 8 vCPUs (AMD EPYC 9755).", "search for forms and paths on the learned potential PET-MAD, 12 runs (127 to 302 atoms): 2 to 1,203 s each on 8 vCPUs (AMD EPYC, AMD EPYC 9755).", "r²SCAN single point, with a search for lower electronic states, in the DFT code, 18 runs (127 to 302 atoms): 35 to 102 s each on one H100.", "PBEsol stresses of the perfect crystal, for its lattice, in the DFT code (2 atoms): 5 s on 16 vCPUs (AMD EPYC).", "PBEsol single point, with a search for lower electronic states, in the DFT code, 7 runs (127 to 302 atoms): 22 to 50 s each on one H100.", "RPBE stresses of the perfect crystal, for its lattice, in the DFT code (2 atoms): 5 s on 16 vCPUs (AMD EPYC).", "RPBE single point, with a search for lower electronic states, in the DFT code, 7 runs (127 to 302 atoms): 24 to 55 s each on one H100.", "r²SCAN single point, with a search for lower electronic states, in the DFT code (303 atoms): 91 s on one H200.", "PBEsol single point, with a search for lower electronic states, in the DFT code, 2 runs (128 to 303 atoms): 22 to 64 s each on one H200.", "RPBE single point, with a search for lower electronic states, in the DFT code, 2 runs (128 to 303 atoms): 21 to 47 s each on one H200.", "r²SCAN relaxations of forms, paths and saddles in the DFT code, 10 runs (127 atoms): 214 to 852 s each on 8 vCPUs (AMD EPYC 9755).", "r²SCAN single point, with a search for lower electronic states, in the DFT code (128 atoms): 307 s on 16 vCPUs (AMD EPYC)."]}